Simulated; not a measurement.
{"formula": "BiIrSe", "space_group": "P2_13", "property": "point defect", "of": {"defect": "Sb on Se's site"}, "method": {"name": "HSE06 supercell at one k-point, with the atoms held where r²SCAN left them after a search in PBEsol, and corrected for its size", "program": "VASP 6.6.1, with our DFT code for the band gap and the permittivities, our DFT code for the step to the valence-band top, and pydefect 0.10.1 for the correction", "known_error": "Only two deep acceptors' levels were checked, which were 0.06 and 0.13 eV deeper than measured. Any check of this hybrid's levels against measurement, here or in the notes, used r²SCAN's step from the supercell's highest filled level to the valence-band top. None was repeated with the hybrid's own step, which is used here. That step is calculated in our DFT code, and is taken to be the same in VASP."}, "notes": ["Charges from +1 to −1 were calculated, in a supercell of 48 atoms whose images lie 11.0 Å apart. There, at one mean-value k-point, away from Γ, VASP relaxed six defect structures with PBEsol, and then, with r²SCAN, the best at each charge that the defect held. A relaxation stops, often at its first step in the second functional, once it is predicted to gain under 4 meV more in the first or 8 meV in the second, and that gain is counted. One that runs out of steps may have up to 50 meV left. The size correction (after Kumagai and Oba) uses a static permittivity of 27.", "This method has missed carriers that trap themselves on low-spin Co in its oxides, so it may miss one on Ir here, and a level near a band edge may in truth be deeper.", "Only the nearest neighbours are listed, so longer bonds may be left out.", "The remaining notes are on the crystal's structure and ground state.", "Without spin–orbit coupling, the gap in r²SCAN of a compound of Pb, Bi or Po can be far wider than the real one, as it is in PbTe and Bi₂Te₃.", "With spin–orbit coupling a gap in r²SCAN is usually too narrow, so it needn't be nearer the real one than the gap without."], "caution": "Some of these results are doubtful; see the notes after them.", "structure": {"cell": {"a": 6.345}, "sites": [["Bi", "4a", 0.3703, 0.3703, 0.3703], ["Ir", "4a", 0.0132, 0.0132, 0.0132], ["Se", "4a", 0.6208, 0.6208, 0.6208]], "relaxed_in": "r²SCAN", "starting_structure": "a calculated one from the Materials Project"}, "values": {"host_band_gap_eV": 1.18, "stable_charges": [0, -1], "transition_levels": [{"charges": "0/-1", "above_valence_band_eV": null, "below_conduction_band_eV": null}]}, "ground_state": {"method": "r²SCAN", "program": "our DFT code", "energy_above_hull_meV_per_atom": 0, "magnetic_order": "none"}, "notes_on_the_results": {"notes": ["VASP then ran HSE06 on two of the defect's structures and on the perfect cell, with the atoms held. Those are the states that were stable in r²SCAN or might become so, and the hybrid hasn't tested any other charge. The valence-band top is the perfect cell's highest level, moved by HSE06's own step from its k-point to the true top, and the gap of 1.2 eV is HSE06's by our DFT code. These values leave out spin–orbit coupling, which narrows the ground state's gap by 0.16 eV. The step from the perfect cell's highest filled level to the valence-band top is 0.32 eV, by two HSE06 runs in our DFT code on r²SCAN's structures: the perfect supercell at its one k-point, and the crystal's own cell on a k-mesh. Having only one k-point shifts that level, usually downwards through the exact exchange, and counting the step from it cancels that error.", "A carrier is widely spread in the hybrid. In so small a cell its exchange with itself and the size correction then make its level too deep, so that isn't settled. In our tests such acceptors came out 0.15 to 0.35 eV deeper than measured.", "As the Fermi level rises through the gap, the defect's charge goes from 0 to −1. (0/−1) isn't settled, and came out 0.17 eV above the valence-band top and 1.01 eV below the conduction-band bottom. No positive state was found to be stable in the gap.", "Counting from the valence-band top, the study from r²SCAN's energies, in the same gap, has (0/−1) at 0.07 eV.", "At a charge of −1, it has 3 Ir at 2.60 Å and 1 Bi at 2.82 Å, where Se had 3 Ir at 2.57 Å and 1 Bi at 2.75 Å. At a charge of 0, with one unpaired electron and 38% of the atoms' spin on two Bi, one Sb and two Ir, it has 3 Ir at 2.60 to 2.64 Å and 1 Bi at 2.86 Å, where Se had 3 Ir at 2.57 Å and 1 Bi at 2.75 Å.", "At a charge of 0 a carrier has a wide orbital, which in so small a cell gains up to 0.13 eV too much by exchange with itself, so it may be bound that much less."]}, "run_times": {"this_property": ["Our DFT code, HSE06 single point with band energies (12 atoms, 54 k-points, bands at 4 k-points): 85 s on 16 vCPUs (AMD EPYC).", "Our DFT code, HSE06 single point (12 atoms, 54 k-points): 32 s on 16 vCPUs (AMD EPYC).", "Our DFT code, r²SCAN single point with band energies (12 atoms, 5×5×5 k-mesh, bands at 4 k-points): 17 s on 4 vCPUs (AMD EPYC).", "Our DFT code, r²SCAN DFPT Γ-point phonons, permittivity and Born charges with their ground state (12 atoms, 5×5×5 k-mesh, further k-points of its own for the field's response): 78 s on 16 vCPUs (AMD EPYC).", "pydefect, finite-size charge corrections, 6 runs: 3 s each on 4 vCPUs, summing to 18 s.", "Our DFT code, HSE06 single point of the perfect supercell for the step to the valence-band top (48 atoms, 1 k-point): 43 s on 16 vCPUs (Intel Xeon).", "Our DFT code, HSE06 single point with band edges for the step to the valence-band top (12 atoms, 64 k-points): 61 s on 16 vCPUs (Intel Xeon).", "Its runs, timed or not, include those on the perfect crystal, and the semilocal search for the defect's structures."]}}